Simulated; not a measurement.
{"formula": "MnCo7", "space_group": "Fm-3m", "property": "band gap", "method": {"name": "HSE06, without phonons or spin–orbit coupling", "program": "dft", "known_error": "In our tests HSE06 closed several narrow gaps, of up to 0.3 eV, and an optical one of 0.75 eV. A zero can also be false where the real crystal has a lower symmetry."}, "notes": ["The remaining notes are on the crystal's structure and ground state.", "r²SCAN puts the magnetic metals Cr, Fe and Co too low in energy beside many of their compounds, so one that has been made can seem unstable, most of all where that element is among its competing phases.", "r²SCAN can give a metal moments that are too large, or that the real one lacks, and can choose the wrong order."], "structure": {"cell": {"a": 7.093}, "sites": [["Mn", "4a", 0, 0, 0], ["Co", "4b", 0.5, 0.5, 0.5], ["Co", "24d", 0, 0.25, 0.25]], "relaxed_in": "r²SCAN", "starting_structure": "a calculated one from the Alexandria database"}, "values": {"band_gap_eV": 0.0}, "ground_state": {"method": "r²SCAN", "program": "dft", "energy_above_hull_meV_per_atom": 58, "band_gap_eV": 0.0, "magnetic_order": "ferromagnetic"}, "notes_on_the_results": {"notes": ["Neither spin has a gap at the Fermi level in HSE06."]}, "run_times": {"this_property": ["HSE06 single point with band energies (8 atoms, 6×6×6 k-mesh, bands at 7 k-points, spin-polarised): 44 s on 16 vCPUs (AMD EPYC).", "HSE06 single point (8 atoms, 6×6×6 k-mesh, spin-polarised): 29 s on 16 vCPUs (AMD EPYC).", "Together these used 19 vCPU-minutes."]}}